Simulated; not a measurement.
{"material": "amorphous SiO₂/largely crystalline HfO₂ with an oxide layer of C, at 10.9×10¹⁴ cations/cm²", "family": "thinner and thicker dipole layers between amorphous silica and largely crystalline hafnia", "design": {"dopant": "C", "codopant": null, "share": 50, "cations": 12}, "added_cations_1e14_per_cm2": {"C": 10.88}, "method": "Learned potentials made this structure. NEP89 quenched the two films, and PET-MAD relaxed them, and then, with every mass set to 25 u, melted the middle of the stack at 5000 K, held it at 3200 K for 4.5 ps, cooled it to 1400 K in 9 ps and then to 100 K, and relaxed it. r²SCAN at 500 eV (PAW, Γ point, dipole correction) then relaxed it for up to 12 steps, towards 0.12 eV/Å. Atoms tagged 0 stayed where the potentials put them, and those tagged 2 moved as one body. The undoped stacks' and crystalline oxides' values were calculated beforehand in the DFT code, with the same PAW files. A threshold shift is the vacuum step of a blank, which is the same stack with a layer of HfO₂, less this stack's. In trials with C alone, at eight cations a cell, no chain of bonds joined the silica to the hafnia in 12 of 16 cells. The shift of such a cell is that of two separate faces with the oxide between them, and not of a bonded gate stack. About half of the carbon was free CO₂. The blank's layer has as many cations as this one. What HSE06 adds to the blank is taken from a blank with eight. No cell was tested for whether bonds still join the silica to the hafnia.", "check_against_measurements": "At this dose the method failed its check. With La, Al and Y, mean shifts from the blank were 0.37 V off, where predicting no shift gives 0.29, though the three came out in the measured order. From the stack with no layer, which wasn't the check's zero, they were 0.20 V off. The measured values were interpolated or scaled from other doses, and the other elements and quantities are unchecked at this one. No measured shift was compared for C.", "limits": "There is no silicon channel, gate metal or fixed charge, and the layer was put at the interface by hand. The potentials have no explicit long-range electrostatics. PET-MAD's energies favour large dipoles more than r²SCAN's do, so it probably exaggerates differences between layers. The slab's free faces can set its gap. The melt's height is fixed by an assumed volume for each oxide, which the added thickness mostly repeats.", "note": "This is one small glass. Its step scatters from glass to glass by 0.6 to 1.2 V, depending on the layer, so only the mean of many is a prediction. A state's shares are as the DFT code divides it among the atoms, and another division would give other shares.", "zero_of_the_shifts": "The blank only adds HfO₂ to HfO₂, which should shift nothing, yet its vacuum step lies 0.41 ± 0.05 V from that of the stack with no layer, for an unknown cause. So the zero of these shifts is unsure by about that much, and those from the blank were mostly more negative than the measured ones.", "r2SCAN": {"vacuum_step_hafnia_less_silica_eV": -1.46, "slab_gap_eV": 3.532, "highest_filled_state_shares": {"O": 0.95, "Si": 0.0, "Hf": 0.02, "C": 0.03}, "lowest_empty_state_shares": {"O": 0.4, "Si": 0.0, "Hf": 0.6, "C": 0.0}, "threshold_shift_V": -0.414, "largest_force_left_eV_per_angstrom": 0.887, "dopants": {"C": {"effective_coordination_number": 2.15, "oxygen_bond_angstrom": 1.179, "share_of_its_oxygens_on_Si": 0.0, "share_of_its_oxygens_on_Hf": 0.27}}, "Si_O_Si_bridges": 48, "oxygens_on_one_Si": 0, "O_O_bonds": 0}, "structure_from_the_learned_potentials": {"cell_angstrom": [10.5, 10.5, 32.0], "elements": "O O O O Si O O Si O Si O Si O O O O O Si Si O O Si Si Si O Si O O O Si O O O Si Si O O O Si O Si O O Si O Si O O Si O O O O O Si O O O O O O Si O Si Si O O O Si O O Si O O Hf O O O O O Hf O Hf Hf O O O Hf Hf O Hf Hf O O Hf Hf O O O O O O O O O Hf O O Hf Hf O O O O O O O Hf O O O Hf Hf Hf O Hf Hf O O O Hf O O O Hf O O O Hf O Hf O Hf O C C O O O C C O O O O O C O C O O C O C O O O O O C O O O C C O O O O C", "tags": "111010101100111010101010011111110101000001110000000000011001110011110001112212122212112122222111111122121221212212112121112111222212211221112122111111111111111111111111111111111111", "positions_angstrom": [[2.398, 5.85, 11.39], [7.698, 8.395, 9.532], [9.848, 2.485, 11.961], [5.884, 2.443, 5.472], [0.722, 1.777, 11.462], [0.564, 1.267, 5.387], [7.221, 1.779, 11.929], [8.22, 1.629, 8.272], [8.658, 6.025, 9.428], [3.646, 5.349, 10.475], [4.979, 0.571, 7.238], [3.121, 4.092, 7.655], [6.522, 9.689, 11.613], [0.474, 9.414, 9.677], [0.903, 8.05, 11.882], [8.508, 2.124, 5.233], [9.087, 9.362, 11.561], [9.2, 8.319, 5.85], [1.408, 8.294, 8.962], [8.0, 7.351, 5.244], [5.77, 0.952, 9.802], [5.835, 0.018, 8.491], [7.71, 8.62, 11.143], [1.862, 1.843, 8.75], [3.276, 1.653, 5.604], [4.309, 7.813, 9.043], [8.48, 2.149, 9.754], [3.15, 4.954, 8.999], [10.164, 5.746, 11.572], [0.982, 6.591, 11.143], [8.015, 4.297, 11.342], [0.885, 6.865, 9.537], [7.012, 6.582, 7.521], [8.614, 5.782, 11.042], [3.934, 6.487, 6.142], [2.924, 8.514, 9.5], [9.583, 1.3, 7.469], [5.411, 6.386, 5.448], [4.66, 1.943, 6.422], [0.157, 7.94, 5.2], [6.974, 6.236, 5.919], [0.763, 0.23, 11.958], [3.204, 1.896, 9.696], [8.386, 2.708, 11.263], [1.915, 0.639, 7.658], [9.534, 1.0, 5.866], [1.792, 3.168, 7.787], [2.84, 7.321, 5.283], [8.152, 7.243, 8.481], [7.395, 0.229, 8.084], [2.162, 9.77, 5.397], [4.149, 7.168, 7.584], [7.429, 4.682, 5.601], [3.195, 5.057, 6.367], [1.643, 8.293, 5.78], [4.625, 1.393, 11.951], [4.649, 6.636, 10.162], [9.048, 9.944, 5.598], [7.467, 2.858, 7.514], [7.786, 7.061, 11.704], [4.192, 3.956, 11.155], [6.049, 0.779, 11.384], [4.41, 3.12, 7.511], [1.981, 0.748, 6.012], [3.57, 2.42, 11.212], [0.67, 1.814, 9.829], [5.357, 9.028, 8.863], [2.111, 2.467, 11.968], [7.337, 3.072, 5.906], [9.196, 7.953, 7.452], [1.437, 8.235, 7.377], [0.179, 9.385, 11.29], [4.016, 5.883, 22.342], [1.038, 3.312, 23.014], [2.248, 0.535, 26.372], [0.495, 6.934, 26.796], [8.376, 8.129, 15.854], [2.251, 9.782, 24.788], [7.439, 3.469, 23.071], [5.748, 9.789, 24.784], [9.247, 0.537, 26.37], [5.748, 7.262, 24.985], [7.624, 7.581, 21.162], [5.748, 0.539, 26.368], [7.524, 8.89, 23.067], [1.341, 5.589, 13.96], [5.748, 2.012, 24.978], [5.592, 5.081, 19.105], [7.499, 8.376, 25.268], [7.498, 4.494, 26.741], [5.748, 5.789, 26.373], [0.499, 3.122, 25.27], [3.999, 4.493, 26.744], [6.294, 1.035, 21.781], [1.942, 5.161, 22.776], [9.415, 9.878, 22.56], [0.453, 8.649, 23.183], [4.03, 8.499, 23.16], [8.404, 0.779, 14.727], [9.31, 3.833, 21.149], [0.498, 4.492, 26.741], [9.248, 7.257, 24.975], [1.065, 0.527, 22.159], [7.501, 6.936, 26.795], [1.794, 3.311, 16.1], [7.499, 3.126, 25.267], [2.248, 7.255, 24.982], [4.127, 6.417, 19.379], [3.997, 8.374, 25.272], [9.024, 5.129, 22.699], [7.498, 9.744, 26.743], [0.496, 9.741, 26.738], [8.887, 9.098, 20.847], [2.248, 2.005, 24.98], [8.932, 1.239, 22.335], [6.754, 6.521, 19.756], [3.996, 6.935, 26.8], [4.07, 7.418, 20.997], [9.249, 2.008, 24.98], [7.183, 6.07, 22.618], [3.713, 0.465, 22.566], [2.427, 2.019, 22.279], [3.997, 3.125, 25.27], [7.718, 2.331, 21.37], [3.953, 3.325, 23.115], [2.218, 9.446, 22.613], [2.248, 5.785, 26.373], [5.747, 4.54, 24.786], [3.997, 1.685, 26.796], [3.999, 9.743, 26.745], [5.589, 4.609, 22.651], [7.497, 1.686, 26.793], [9.246, 9.785, 24.785], [9.676, 5.081, 14.613], [5.586, 9.949, 22.663], [9.249, 4.534, 24.784], [0.498, 1.683, 26.799], [9.301, 0.266, 17.658], [10.373, 5.025, 19.866], [9.302, 6.364, 21.05], [9.248, 5.788, 26.367], [6.025, 3.972, 20.801], [0.499, 8.371, 25.267], [2.25, 4.534, 24.788], [7.524, 1.529, 14.82], [0.819, 8.021, 18.466], [1.533, 5.41, 20.907], [5.946, 5.371, 13.547], [6.964, 4.312, 17.846], [9.222, 0.982, 18.55], [7.405, 8.742, 15.994], [3.804, 7.568, 15.548], [2.657, 0.017, 14.813], [0.269, 5.922, 23.283], [6.536, 1.655, 19.122], [9.109, 4.699, 18.342], [8.228, 3.955, 17.68], [4.338, 4.182, 14.719], [2.619, 3.468, 19.383], [6.415, 9.334, 16.145], [0.703, 9.269, 14.8], [1.961, 4.399, 16.45], [1.443, 3.752, 18.971], [5.52, 1.082, 19.066], [8.559, 2.994, 17.018], [0.368, 6.968, 18.696], [2.706, 2.698, 20.461], [9.159, 1.646, 19.514], [2.105, 5.508, 16.768], [0.254, 5.337, 14.278], [5.204, 6.255, 16.844], [2.452, 8.466, 20.924], [4.528, 0.51, 19.001], [5.152, 4.756, 14.126], [1.68, 9.894, 14.802], [3.698, 3.81, 18.824], [5.708, 8.633, 21.114], [1.241, 9.055, 18.213], [6.617, 2.247, 14.88], [4.481, 6.918, 16.213]]}, "structure_after_r2SCAN": {"cell_angstrom": [10.5, 10.5, 32.0], "elements": "O O O O Si O O Si O Si O Si O O O O O Si Si O O Si Si Si O Si O O O Si O O O Si Si O O O Si O Si O O Si O Si O O Si O O O O O Si O O O O O O Si O Si Si O O O Si O O Si O O Hf O O O O O Hf O Hf Hf O O O Hf Hf O Hf Hf O O Hf Hf O O O O O O O O O Hf O O Hf Hf O O O O O O O Hf O O O Hf Hf Hf O Hf Hf O O O Hf O O O Hf O O O Hf O Hf O Hf O C C O O O C C O O O O O C O C O O C O C O O O O O C O O O C C O O O O C", "tags": "111010101100111010101010011111110101000001110000000000011001110011110001112212122212112122222111111122121221212212112121112111222212211221112122111111111111111111111111111111111111", "positions_angstrom": [[2.378, 5.824, 11.419], [7.694, 8.391, 9.534], [9.84, 2.475, 11.96], [5.884, 2.443, 5.472], [0.714, 1.766, 11.46], [0.564, 1.267, 5.387], [7.207, 1.783, 11.937], [8.22, 1.629, 8.272], [8.669, 6.031, 9.43], [3.627, 5.343, 10.48], [4.979, 0.571, 7.238], [3.121, 4.092, 7.655], [6.52, 9.687, 11.61], [0.46, 9.398, 9.675], [0.905, 8.045, 11.885], [8.508, 2.124, 5.233], [9.083, 9.34, 11.565], [9.2, 8.319, 5.85], [1.407, 8.287, 8.961], [8.0, 7.351, 5.244], [5.771, 0.948, 9.806], [5.835, 0.018, 8.491], [7.701, 8.612, 11.145], [1.862, 1.843, 8.75], [3.276, 1.653, 5.604], [4.302, 7.814, 9.044], [8.475, 2.135, 9.759], [3.128, 4.949, 9.006], [10.153, 5.752, 11.586], [0.974, 6.584, 11.149], [8.013, 4.291, 11.331], [0.896, 6.856, 9.543], [7.012, 6.582, 7.521], [8.608, 5.778, 11.042], [3.934, 6.487, 6.142], [2.92, 8.518, 9.502], [9.583, 1.3, 7.469], [5.411, 6.386, 5.448], [4.66, 1.943, 6.422], [0.157, 7.94, 5.2], [6.974, 6.236, 5.919], [0.755, 0.219, 11.955], [3.202, 1.893, 9.697], [8.377, 2.701, 11.266], [1.915, 0.639, 7.658], [9.534, 1.0, 5.866], [1.792, 3.168, 7.787], [2.84, 7.321, 5.283], [8.152, 7.243, 8.481], [7.395, 0.229, 8.084], [2.162, 9.77, 5.397], [4.149, 7.168, 7.584], [7.429, 4.682, 5.601], [3.195, 5.057, 6.367], [1.643, 8.293, 5.78], [4.612, 1.382, 11.948], [4.626, 6.633, 10.166], [9.048, 9.944, 5.598], [7.467, 2.858, 7.514], [7.768, 7.049, 11.701], [4.181, 3.948, 11.151], [6.041, 0.775, 11.388], [4.41, 3.12, 7.511], [1.981, 0.748, 6.012], [3.56, 2.412, 11.213], [0.669, 1.804, 9.828], [5.353, 9.026, 8.864], [2.101, 2.458, 11.966], [7.337, 3.072, 5.906], [9.196, 7.953, 7.452], [1.437, 8.235, 7.377], [0.172, 9.374, 11.288], [4.592, 5.796, 22.623], [1.577, 3.218, 23.383], [2.809, 0.46, 26.715], [1.057, 6.859, 27.14], [9.457, 7.427, 16.795], [2.812, 9.707, 25.131], [7.993, 3.372, 23.447], [6.31, 9.714, 25.128], [9.808, 0.461, 26.713], [6.31, 7.187, 25.328], [8.156, 7.443, 21.528], [6.309, 0.464, 26.712], [8.08, 8.773, 23.407], [0.738, 5.42, 14.494], [6.309, 1.937, 25.322], [6.057, 4.832, 19.49], [8.06, 8.301, 25.611], [8.06, 4.419, 27.085], [6.309, 5.714, 26.716], [1.061, 3.046, 25.613], [4.56, 4.418, 27.088], [6.823, 0.889, 22.027], [2.513, 5.062, 23.11], [9.972, 9.756, 22.896], [1.026, 8.549, 23.525], [4.599, 8.4, 23.497], [8.432, 0.796, 15.208], [9.862, 3.674, 21.472], [1.059, 4.416, 27.085], [9.81, 7.182, 25.319], [1.622, 0.412, 22.505], [8.062, 6.861, 27.138], [2.028, 2.701, 16.285], [8.06, 3.051, 25.611], [2.809, 7.18, 25.325], [4.613, 6.236, 19.647], [4.558, 8.299, 25.615], [9.609, 4.998, 23.027], [8.06, 9.669, 27.086], [1.058, 9.666, 27.082], [9.43, 8.96, 21.192], [2.809, 1.93, 25.324], [9.48, 1.114, 22.685], [7.148, 6.315, 20.236], [4.557, 6.859, 27.143], [4.678, 7.297, 21.238], [9.81, 1.933, 25.324], [7.774, 5.957, 22.994], [4.272, 0.368, 22.934], [2.958, 1.895, 22.671], [4.559, 3.05, 25.613], [8.23, 2.221, 21.784], [4.491, 3.263, 23.462], [2.792, 9.322, 22.935], [2.809, 5.71, 26.717], [6.309, 4.465, 25.13], [4.559, 1.61, 27.139], [4.561, 9.668, 27.088], [6.136, 4.529, 23.01], [8.058, 1.611, 27.137], [9.807, 9.71, 25.128], [8.923, 5.153, 14.553], [6.139, 9.836, 22.995], [9.81, 4.459, 25.127], [1.059, 1.608, 27.143], [9.499, -0.095, 18.12], [10.918, 4.85, 20.187], [9.839, 6.206, 21.347], [9.809, 5.712, 26.711], [6.546, 3.771, 21.196], [1.06, 8.296, 25.61], [2.812, 4.458, 25.132], [7.61, 1.613, 15.281], [1.562, 7.712, 18.639], [2.068, 5.181, 21.242], [5.838, 5.141, 13.616], [7.521, 4.08, 18.342], [9.29, 0.682, 18.934], [8.393, 7.863, 16.867], [4.256, 7.363, 16.403], [3.038, -0.257, 14.615], [0.84, 5.832, 23.592], [6.385, 1.206, 18.97], [9.682, 4.526, 18.632], [8.77, 3.778, 18.029], [4.184, 3.67, 14.319], [3.12, 3.263, 19.73], [7.324, 8.295, 16.944], [1.007, 9.182, 15.026], [2.32, 3.794, 16.499], [1.964, 3.543, 19.273], [5.41, 0.608, 19.158], [9.054, 2.864, 17.276], [1.061, 6.709, 18.966], [3.181, 2.541, 20.833], [9.098, 1.459, 19.785], [2.614, 4.896, 16.701], [-0.42, 5.284, 14.521], [5.605, 5.663, 17.191], [3.044, 8.317, 21.259], [4.44, 0.003, 19.338], [5.018, 4.397, 13.964], [2.021, 9.715, 14.82], [4.22, 3.581, 19.192], [6.28, 8.545, 21.433], [2.028, 8.698, 18.277], [6.757, 2.4, 15.323], [4.91, 6.523, 16.821]]}, "run_times": ["melt and quench of 2 cells with the learned potential PET-MAD, 64 runs (180 atoms): 2,877 to 6,051 s each on 4 vCPUs (AMD EPYC, Intel Xeon).", "r²SCAN relaxation, 117 runs (180 atoms): 285 to 1,718 s each on 16 vCPUs (AMD EPYC, Intel Xeon).", "HSE06 single point, 3 runs (180 atoms): 545 to 676 s each on 16 vCPUs (AMD EPYC).", "r²SCAN relaxation, 4 runs (180 atoms): 902 to 1,943 s each on 16 vCPUs (AMD EPYC, Intel Xeon)."]}